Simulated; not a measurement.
{"formula": "CsRbTc2O8", "space_group": "R-3m", "property": "effective masses", "method": {"name": "r²SCAN without spin–orbit coupling or phonons, as the bare bands' conductivity masses, averaged over each edge's carriers at 300 K", "program": "The DFT code and BoltzTraP2 26.3.1"}, "notes": ["A carrier's mass is the harmonic mean over directions.", "The distance to the next band is the least at one k-point, among the states within 0.1 eV of the edge.", "Coordinates of k are in the reciprocal axes of the conventional cell.", "The remaining notes are on the crystal's structure and ground state.", "The gap in r²SCAN is typically 20 to 30% too narrow, by our tests."], "caution": "Some of these results are doubtful; see the notes after them.", "values": {"electron_mass_mₑ": 5.9, "electron_masses_by_direction_mₑ": {"in the ab plane": 6.9, "along c": 4.5}, "electron_density_of_states_mass_mₑ": 10, "effective_density_of_conduction_states_at_300_K_per_cm3": 8e+20, "conduction_bottom_at": "zone-boundary point k = (0, 0.5, 1)", "distance_to_the_next_conduction_band_eV": 0.0, "hole_mass_mₑ": 7.6, "hole_masses_by_direction_mₑ": {"in the ab plane": 13, "along c": 4.2}, "hole_density_of_states_mass_mₑ": 14, "effective_density_of_valence_states_at_300_K_per_cm3": 1.3e+21, "valence_top_at": "zone-boundary point k = (0.5, 0, 0.5)", "distance_to_the_next_valence_band_eV": 0.0}, "structure": {"cell": {"a": 6.15, "c": 21.736}, "sites": [["Cs", "3a", 0, 0, 0], ["Rb", "3b", 0, 0, 0.5], ["Tc", "6c", 0, 0, 0.2362], ["O", "6c", 0, 0, 0.1569], ["O", "18h", 0.1514, 0.8486, 0.2626]], "relaxed_in": "r²SCAN", "starting_structure": "a calculated one from the Alexandria database"}, "ground_state": {"method": "r²SCAN", "program": "dft", "energy_above_hull_meV_per_atom": 19, "magnetic_order": "none"}, "notes_on_the_results": {"notes": ["The remaining notes are on the crystal's structure and ground state.", "The crystal's relaxation began in space group C2/m with 12 atoms in the primitive cell, and ended within 0.03 Å of the higher symmetry of space group R-3m."], "on_the_method": {"known_error": "We have no test on bands as narrow as its electrons' and holes', whose masses depend strongly on the functional, and whose real carriers often hop as small polarons."}}, "run_times": {"this_property": ["r²SCAN single point with band energies, 5 runs (12 atoms, 45 k-points): from 10 s (bands at 69 k-points) to 26 s (bands at 320 k-points) on 16 vCPUs (Intel Xeon), summing to 85 s.", "BoltzTraP2, band interpolation and Boltzmann transport (12 atoms, 10 bands, 420 irreducible k-points): 7 s on 4 vCPUs (AMD EPYC).", "Together these used 23 vCPU-minutes."]}}